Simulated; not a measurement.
{"formula": "Sb(TeO3)Cl", "space_group": "Pnma", "property": "Raman spectrum", "method": {"name": "harmonic modes at Γ, from force constants by displacements in r²SCAN+rVV10, and Born charges and Raman tensors by perturbation theory in r²SCAN, with Placzek's formula for a powder's areas at 532 nm and 300 K, off resonance", "program": "The DFT code, with our own scripts for the modes, their symmetries and their areas", "known_error": "In our tests on 40 insulators, half of 110 measured Raman lines were met within 1.4%, and nine in ten within 7%; none of those crystals had an imaginary mode at Γ."}, "notes": ["Strongest means of largest area. Widths aren't calculated, and a narrow line may stand taller.", "Only a few kinds of bond are examined in naming a mode's motion, so it may also stretch others.", "The values leave out spin–orbit coupling.", "The remaining notes are on the crystal's structure and ground state.", "The gap in r²SCAN+rVV10 is typically 20 to 30% too narrow, by our tests."], "caution": "Some of these results are doubtful; see the notes after them.", "values": {"lines_allowed_by_symmetry": 36, "strongest_line_cm-1": null, "strongest_line_percent_of_area": null, "strongest_line_efficiency_1e-9_per_cm_per_sr": null, "total_efficiency_1e-9_per_cm_per_sr": null, "lines": [{"frequency_cm-1": 27, "symmetry": "B3g", "area_percent_of_strongest": null, "kinetic_energy_and_motion": "Sb 52%, Te 34%"}, {"frequency_cm-1": 48, "symmetry": "Ag", "area_percent_of_strongest": null, "kinetic_energy_and_motion": "Sb 58%, Te 22%, O 16%"}, {"frequency_cm-1": 49, "symmetry": "B1g", "area_percent_of_strongest": null, "kinetic_energy_and_motion": "Sb 60%, Te 28%"}, {"frequency_cm-1": 67, "symmetry": "B2g", "area_percent_of_strongest": null, "kinetic_energy_and_motion": "Te 50%, Sb 23%, Cl 16%"}, {"frequency_cm-1": 74, "symmetry": "Ag", "area_percent_of_strongest": null, "kinetic_energy_and_motion": "Cl 87%"}, {"frequency_cm-1": 86, "symmetry": "B2g", "area_percent_of_strongest": null, "kinetic_energy_and_motion": "Cl 62%, Sb 25%"}, {"frequency_cm-1": 96, "symmetry": "B1g", "area_percent_of_strongest": null, "kinetic_energy_and_motion": "Cl 74%, O 25%"}, {"frequency_cm-1": 101, "symmetry": "B3g", "area_percent_of_strongest": null, "kinetic_energy_and_motion": "Cl 84%"}, {"frequency_cm-1": 108, "symmetry": "B2g", "area_percent_of_strongest": null, "kinetic_energy_and_motion": "Te 38%, Sb 34%, Cl 17%"}, {"frequency_cm-1": 112, "symmetry": "Ag", "area_percent_of_strongest": null, "kinetic_energy_and_motion": "Sb 65%, Te 21%"}, {"frequency_cm-1": 127, "symmetry": "Ag", "area_percent_of_strongest": null, "kinetic_energy_and_motion": "Te 63%, Cl 21%"}, {"frequency_cm-1": 149, "symmetry": "Ag", "area_percent_of_strongest": null, "kinetic_energy_and_motion": "Cl 41%, Te 28%, Sb 23%"}, {"frequency_cm-1": 152, "symmetry": "B2g", "area_percent_of_strongest": null, "kinetic_energy_and_motion": "Cl 47%, Sb 25%, Te 16%"}, {"frequency_cm-1": 154, "symmetry": "B3g", "area_percent_of_strongest": null, "kinetic_energy_and_motion": "Te 42%, O 34%, Sb 24%"}, {"frequency_cm-1": 160, "symmetry": "B1g", "area_percent_of_strongest": null, "kinetic_energy_and_motion": "Te 41%, O 30%, Sb 24%"}, {"frequency_cm-1": 168, "symmetry": "B2g", "area_percent_of_strongest": null, "kinetic_energy_and_motion": "Sb 48%, Te 21%, Cl 19%"}, {"frequency_cm-1": 189, "symmetry": "Ag", "area_percent_of_strongest": null, "kinetic_energy_and_motion": "Cl 41%, Te 32%, Sb 22%"}, {"frequency_cm-1": 194, "symmetry": "B2g", "area_percent_of_strongest": null, "kinetic_energy_and_motion": "Te 38%, Cl 37%, Sb 18%"}, {"frequency_cm-1": 194, "symmetry": "B1g", "area_percent_of_strongest": null, "kinetic_energy_and_motion": "O 67%, Te 18%"}, {"frequency_cm-1": 206, "symmetry": "B3g", "area_percent_of_strongest": null, "kinetic_energy_and_motion": "O 83%"}, {"frequency_cm-1": 273, "symmetry": "B3g", "area_percent_of_strongest": null, "kinetic_energy_and_motion": "O 72%"}, {"frequency_cm-1": 281, "symmetry": "B1g", "area_percent_of_strongest": null, "kinetic_energy_and_motion": "O 83%"}, {"frequency_cm-1": 332, "symmetry": "Ag", "area_percent_of_strongest": null, "kinetic_energy_and_motion": "O 91%"}, {"frequency_cm-1": 347, "symmetry": "B2g", "area_percent_of_strongest": null, "kinetic_energy_and_motion": "O 90%"}, {"frequency_cm-1": 409, "symmetry": "B2g", "area_percent_of_strongest": null, "kinetic_energy_and_motion": "O 79%"}, {"frequency_cm-1": 429, "symmetry": "Ag", "area_percent_of_strongest": null, "kinetic_energy_and_motion": "O 80%"}, {"frequency_cm-1": 459, "symmetry": "B3g", "area_percent_of_strongest": null, "kinetic_energy_and_motion": "O 90%; stretches Sb–O"}, {"frequency_cm-1": 460, "symmetry": "B1g", "area_percent_of_strongest": null, "kinetic_energy_and_motion": "O 89%; stretches Sb–O"}, {"frequency_cm-1": 503, "symmetry": "Ag", "area_percent_of_strongest": null, "kinetic_energy_and_motion": "O 86%"}, {"frequency_cm-1": 538, "symmetry": "B2g", "area_percent_of_strongest": null, "kinetic_energy_and_motion": "O 85%"}, {"frequency_cm-1": 627, "symmetry": "B1g", "area_percent_of_strongest": null, "kinetic_energy_and_motion": "O 94%; stretches Te–O"}, {"frequency_cm-1": 628, "symmetry": "B3g", "area_percent_of_strongest": null, "kinetic_energy_and_motion": "O 94%; stretches Te–O"}, {"frequency_cm-1": 664, "symmetry": "Ag", "area_percent_of_strongest": null, "kinetic_energy_and_motion": "O 95%; stretches Te–O and Sb–O"}, {"frequency_cm-1": 760, "symmetry": "B2g", "area_percent_of_strongest": null, "kinetic_energy_and_motion": "O 95%; stretches Te–O and Sb–O"}, {"frequency_cm-1": 774, "symmetry": "B2g", "area_percent_of_strongest": null, "kinetic_energy_and_motion": "O 94%; stretches Te–O and Sb–O"}, {"frequency_cm-1": 792, "symmetry": "Ag", "area_percent_of_strongest": null, "kinetic_energy_and_motion": "O 95%; stretches Te–O and Sb–O"}], "optical_modes_by_where_symmetry_allows_them": {"Raman": "11Ag + 7B1g + 11B2g + 7B3g", "infrared": "10B1u + 6B2u + 10B3u", "neither Raman nor infrared": "7Au"}, "mean_electronic_permittivity": 4.46}, "structure": {"cell": {"a": 11.17, "b": 5.409, "c": 7.197}, "sites": [["Sb", "4c", 0.2487, 0.25, 0.0773], ["Te", "4c", 0.4297, 0.25, 0.6761], ["Cl", "4c", 0.0787, 0.25, 0.4003], ["O", "4c", 0.2798, 0.25, 0.8003], ["O", "8d", 0.1249, 0.5027, 0.0075]], "relaxed_in": "r²SCAN+rVV10", "starting_structure": "a calculated one from the Materials Project"}, "ground_state": {"method": "r²SCAN+rVV10", "program": "dft", "energy_above_hull_meV_per_atom": 0, "magnetic_order": "none"}, "notes_on_the_results": {"notes": ["Its lines under 50 cm⁻¹ aren't counted among the strongest, in the shares or in the efficiencies. They lie close to the laser's own line, and their areas go nearly as the inverse square of an unsure frequency. As calculated, and in percent of the strongest line above 50 cm⁻¹, those areas are 4 at 27, 14 at 48 and under 1 at 49 cm⁻¹.", "By the unsettled areas, the line of largest area above 50 cm⁻¹, at 429 cm⁻¹ and of symmetry Ag, has an efficiency of 679 × 10⁻⁹ per cm and steradian, and 28% of the area of all the lines above 50 cm⁻¹. Together, they have 2428 × 10⁻⁹ per cm and steradian.", "No strongest line or area counts as a value, since the structure is unstable as calculated.", "In the vibration at 429 cm⁻¹, with the largest move of an atom taken as 0.1 Å, the first-order changes of length include +0.01 to +0.03 Å for Te–O (1.90 to 1.91 Å long) and +0.02 to +0.08 Å for Sb–O (2.01 to 2.02 Å long).", "For the three strongest lines above 50 cm⁻¹ by the unsettled areas, the sites with at least 15% of the kinetic energy are: O1 (62%) and O2 (18%) in the Ag line at 429 cm⁻¹; Te (63%) and Cl (21%) in the Ag line at 127 cm⁻¹; O2 (58%) and O1 (37%) in the Ag line at 792 cm⁻¹. An element's sites are numbered in the structure's order.", "An imaginary frequency means that in r²SCAN+rVV10 the crystal would distort along that vibration. Moving the atoms along the vibration at 50i cm⁻¹ would lower the space group to P2_12_12_1.", "An imaginary mode, Au at 50i cm⁻¹, isn't Raman-active, and so isn't among the lines.", "Its harmonic spectrum, by frozen waves, has a mode of 50i cm⁻¹ at Γ, so the crystal may distort at 0 K, and all of this is for the undistorted structure."]}, "run_times": {"this_property": ["r²SCAN+rVV10 finite-difference Γ-point phonons with their ground state (24 atoms, 24 k-points): 2.0 min on 16 vCPUs (AMD EPYC).", "r²SCAN DFPT permittivity and Born charges with their ground state (24 atoms, 24 k-points, further k-points of its own for the field's response): 19 s on 16 vCPUs (AMD EPYC).", "r²SCAN DFPT Raman tensors and χ⁽²⁾ with their ground state (24 atoms, 18 k-points, 24-point k-mesh for the density and further k-points of its own for the field's response): 2.0 min on 16 vCPUs (Intel Xeon).", "Together these used 69 vCPU-minutes."]}}